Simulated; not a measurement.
{"formula": "MnFeTe4", "space_group": "C2/m", "property": "one free layer's structure and bands, and the energy to peel it off the crystal", "method": {"name": "r²SCAN+rVV10", "program": "dft", "known_error": "Layers with moments or a Hubbard U are all but untested against measurement, and in our tests of r²SCAN+rVV10 on others its exfoliation energies lay within the wide scatter of measurements for three crystals and 35% under the one measurement for a fourth, and of gapless layers only graphene has been compared, whose work function it put 0.3 eV too low."}, "notes": ["Energies are for each Å² that the layer has in the crystal.", "The layer's values leave out spin–orbit coupling.", "The free layer keeps the order of spins that it has within the crystal, and no other was tried.", "r²SCAN can give a metal moments that the real one lacks, so the layer's may be false, and so may the bands that it has with them.", "The crystal's spins or orbitals distort it. The bulk structure given here averages that out, but the layer keeps it, and its strain and contacts are counted from the distorted crystal.", "The shortest contact between the crystal's layers is Te–Te.", "The layer was relaxed with about 14 Å of vacuum between its images, keeping its symmetry, and wasn't tested for distortions or unstable vibrations. Its cell is converged to about 0.3% by its stress, with any steps made between relaxations in fixed cells.", "The space group and the ground state are the bulk crystal's, as are the sizes of the errors in the later notes, though their warnings about the method hold for the layer too.", "The remaining notes are on the crystal's structure and ground state.", "r²SCAN+rVV10 can give a metal moments that are too large, or that the real one lacks, and can choose the wrong order."], "caution": "The crystal's structure or ground state is in some doubt; see the notes after the results.", "structure": {"free_layer": {"layer_group_in_its_standard_setting": "c2/m11", "cell": {"a": 7.445, "b": 7.445, "gamma": 119.29}, "columns": ["element", "x", "y", "height_Å", "moment_within_its_sphere_μB"], "atoms": [["Mn", 0.0, 0.5, 0.0, 3.55], ["Mn", 0.5, 0.0, 0.0, 3.55], ["Fe", 0.0, 0.0, 0.0, -2.49], ["Fe", 0.5, 0.5, 0.0, 2.79], ["Te", 0.6667, 0.3333, -1.607, -0.1], ["Te", 0.1629, 0.8371, -1.575, -0.08], ["Te", 0.1675, 0.3258, -1.54, -0.06], ["Te", 0.6742, 0.8325, -1.54, -0.06], ["Te", 0.3258, 0.1675, 1.54, -0.06], ["Te", 0.8325, 0.6742, 1.54, -0.06], ["Te", 0.8371, 0.1629, 1.575, -0.08], ["Te", 0.3333, 0.6667, 1.607, -0.1]], "relaxed_in": "r²SCAN+rVV10"}, "bulk_crystal": {"cell": {"a": 13.564, "b": 3.895, "c": 6.679, "beta": 119.84}, "sites": [["Mn", "2a", 0, 0, 0], ["Fe", "2d", 0, 0.5, 0.5], ["Te", "4i", 0.1239, 0, 0.7841], ["Te", "4i", 0.3739, 0, 0.7004]], "relaxed_in": "r²SCAN+rVV10", "starting_structure": "a calculated one from the Alexandria database"}}, "values": {"exfoliation_energy_meV_per_Å2": 24.4, "exfoliation_energy_meV_per_atom": 106, "layer_band_gap_eV": 0.0, "layer_states_at_fermi_level_per_eV_per_atom": 0.42, "layer_work_function_eV": 4.88, "layer_magnetic_order": "ferrimagnetic", "layer_net_moment_μB_per_formula_unit": 3.35, "layer_thickness_between_outermost_nuclei_Å": 3.21, "layer_strain_when_freed_percent": {"least": -3.9, "greatest": -3.3}, "layer_spacing_in_the_crystal_Å": 5.88, "shortest_contact_between_layers_Å": 3.64}, "ground_state": {"method": "r²SCAN+rVV10", "program": "dft", "energy_above_hull_meV_per_atom": 50, "magnetic_order": "ferrimagnetic", "kind_of_order_is_decided_in_this_method": false}, "notes_on_the_results": {"notes": ["The remaining notes are on the crystal's structure and ground state.", "The magnetic order is undecided, since the lowest states are too close to rank with confidence.", "In its magnetic order, a distortion shifts atoms by up to 0.03 Å, which is averaged out in the structure that is given."]}, "run_times": {"this_property": ["r²SCAN+rVV10 single point, 11 runs (spin-polarised): from 29 s (12 atoms, 64 k-points, cell with vacuum) to 27 min (24 atoms, 420 k-points) on 16 vCPUs, summing to 1.9 h.", "r²SCAN+rVV10 relaxation in a fixed cell, 8 runs (24 atoms, 35 k-points, spin-polarised, cell with vacuum): from 3.0 min (4 steps) to 9.0 min (8 steps) on 16 vCPUs (Intel Xeon), summing to 53 min.", "r²SCAN+rVV10 single point with band energies (12 atoms, 64 k-points, bands at 104 k-points, spin-polarised, cell with vacuum): 85 s on 16 vCPUs (Intel Xeon).", "Together these used 45 vCPU-hours."]}}